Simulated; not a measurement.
{"formula": "La12Sn5S28", "space_group": "P1", "property": "electric field gradients and quadrupole couplings", "method": {"name": "r²SCAN+rVV10", "program": "dft", "known_error": "In our tests on 74 crystals, 83 quadrupole couplings of various elements lay typically 10% from the measured ones, and within 25% four times in five, though small ones can be far off."}, "notes": ["The gradients are for atoms at rest. Vzz is the tensor's principal value of largest size. A coupling is the size of eQVzz/h, for the isotope's tabulated quadrupole moment Q (Stone, IAEA, INDC(NDS)-0833, 2021). A site's number counts its element's sites in the structure's order.", "Spin–orbit coupling is left out, which can move the gradients at and beside Sn. In our tests it moved some heavy elements' by next to nothing, and Bi's in Bi₂Se₃ by over half.", "The remaining notes are on the crystal's structure and ground state.", "The gap in r²SCAN+rVV10 is typically 20 to 30% too narrow, by our tests."], "caution": "Some of these results are doubtful; see the notes after them.", "values": {"sites": {"La1": {"Vzz_1e21_V_per_m2": 8.11, "asymmetry": 0.91, "Vzz_axis": "at 63° to its shortest bond (to S)", "isotope": "139La", "quadrupole_coupling_size_MHz": 40.4, "highest_NQR_line_MHz": 7.88}, "La2": {"Vzz_1e21_V_per_m2": 6.74, "asymmetry": 0.9, "Vzz_axis": "at 61° to its shortest bond (to S)", "isotope": "139La", "quadrupole_coupling_size_MHz": 33.6, "highest_NQR_line_MHz": 6.57}, "La3": {"Vzz_1e21_V_per_m2": 8.69, "asymmetry": 0.74, "Vzz_axis": "at 59° to its shortest bond (to S)", "isotope": "139La", "quadrupole_coupling_size_MHz": 43.3, "highest_NQR_line_MHz": 8.74}, "La4": {"Vzz_1e21_V_per_m2": -5.98, "asymmetry": 0.85, "Vzz_axis": "at 30° to its shortest bond (to S)", "isotope": "139La", "quadrupole_coupling_size_MHz": 29.8, "highest_NQR_line_MHz": 5.88}, "La5": {"Vzz_1e21_V_per_m2": 9.26, "asymmetry": 0.46, "Vzz_axis": "at 70° to its shortest bond (to S)", "isotope": "139La", "quadrupole_coupling_size_MHz": 46.1, "highest_NQR_line_MHz": 9.67}, "La6": {"Vzz_1e21_V_per_m2": 7.09, "asymmetry": 0.96, "Vzz_axis": "at 46° to its shortest bond (to S)", "isotope": "139La", "quadrupole_coupling_size_MHz": 35.3, "highest_NQR_line_MHz": 6.81}, "La7": {"Vzz_1e21_V_per_m2": -7.52, "asymmetry": 0.47, "Vzz_axis": "at 27° to its shortest bond (to S)", "isotope": "139La", "quadrupole_coupling_size_MHz": 37.5, "highest_NQR_line_MHz": 7.85}, "La8": {"Vzz_1e21_V_per_m2": 9.31, "asymmetry": 0.77, "Vzz_axis": "at 61° to its shortest bond (to S)", "isotope": "139La", "quadrupole_coupling_size_MHz": 46.4, "highest_NQR_line_MHz": 9.31}, "La9": {"Vzz_1e21_V_per_m2": -8.15, "asymmetry": 0.84, "Vzz_axis": "at 44° to its shortest bond (to S)", "isotope": "139La", "quadrupole_coupling_size_MHz": 40.6, "highest_NQR_line_MHz": 8.04}, "La10": {"Vzz_1e21_V_per_m2": 8.83, "asymmetry": 0.42, "Vzz_axis": "at 76° to its shortest bond (to S)", "isotope": "139La", "quadrupole_coupling_size_MHz": 44.0, "highest_NQR_line_MHz": 9.26}, "La11": {"Vzz_1e21_V_per_m2": 7.69, "asymmetry": 0.9, "Vzz_axis": "at 44° to its shortest bond (to S)", "isotope": "139La", "quadrupole_coupling_size_MHz": 38.3, "highest_NQR_line_MHz": 7.49}, "La12": {"Vzz_1e21_V_per_m2": 8.8, "asymmetry": 0.53, "Vzz_axis": "at 73° to its shortest bond (to S)", "isotope": "139La", "quadrupole_coupling_size_MHz": 43.9, "highest_NQR_line_MHz": 9.12}, "Sn1": {"Vzz_1e21_V_per_m2": -3.48, "asymmetry": 0.7}, "Sn2": {"Vzz_1e21_V_per_m2": -5.36, "asymmetry": 0.44}, "Sn3": {"Vzz_1e21_V_per_m2": -3.08, "asymmetry": 0.97}, "Sn4": {"Vzz_1e21_V_per_m2": -3.96, "asymmetry": 0.72}, "Sn5": {"Vzz_1e21_V_per_m2": 1.87, "asymmetry": 0.42}, "S1": {"Vzz_1e21_V_per_m2": 9.43, "asymmetry": 0.12, "isotope": "33S", "quadrupole_coupling_size_MHz": 15.8, "highest_NQR_line_MHz": 7.93}, "S2": {"Vzz_1e21_V_per_m2": 2.41, "asymmetry": 0.59, "isotope": "33S", "quadrupole_coupling_size_MHz": 4.04, "highest_NQR_line_MHz": 2.13}, "S3": {"Vzz_1e21_V_per_m2": 9.17, "asymmetry": 0.14, "isotope": "33S", "quadrupole_coupling_size_MHz": 15.4, "highest_NQR_line_MHz": 7.72}, "S4": {"Vzz_1e21_V_per_m2": 3.18, "asymmetry": 0.54, "isotope": "33S", "quadrupole_coupling_size_MHz": 5.34, "highest_NQR_line_MHz": 2.8}, "S5": {"Vzz_1e21_V_per_m2": 13.0, "asymmetry": 0.03, "isotope": "33S", "quadrupole_coupling_size_MHz": 21.8, "highest_NQR_line_MHz": 10.9}, "S6": {"Vzz_1e21_V_per_m2": 13.4, "asymmetry": 0.03, "isotope": "33S", "quadrupole_coupling_size_MHz": 22.5, "highest_NQR_line_MHz": 11.3}, "S7": {"Vzz_1e21_V_per_m2": 13.7, "asymmetry": 0.05, "isotope": "33S", "quadrupole_coupling_size_MHz": 22.9, "highest_NQR_line_MHz": 11.5}, "S8": {"Vzz_1e21_V_per_m2": 12.2, "asymmetry": 0.16, "isotope": "33S", "quadrupole_coupling_size_MHz": 20.4, "highest_NQR_line_MHz": 10.2}, "S9": {"Vzz_1e21_V_per_m2": 12.9, "asymmetry": 0.14, "isotope": "33S", "quadrupole_coupling_size_MHz": 21.6, "highest_NQR_line_MHz": 10.8}, "S10": {"Vzz_1e21_V_per_m2": 12.8, "asymmetry": 0.15, "isotope": "33S", "quadrupole_coupling_size_MHz": 21.4, "highest_NQR_line_MHz": 10.8}, "S11": {"Vzz_1e21_V_per_m2": 12.8, "asymmetry": 0.08, "isotope": "33S", "quadrupole_coupling_size_MHz": 21.5, "highest_NQR_line_MHz": 10.7}, "S12": {"Vzz_1e21_V_per_m2": 12.7, "asymmetry": 0.09, "isotope": "33S", "quadrupole_coupling_size_MHz": 21.3, "highest_NQR_line_MHz": 10.7}, "S13": {"Vzz_1e21_V_per_m2": 13.6, "asymmetry": 0.11, "isotope": "33S", "quadrupole_coupling_size_MHz": 22.8, "highest_NQR_line_MHz": 11.4}, "S14": {"Vzz_1e21_V_per_m2": 11.8, "asymmetry": 0.09, "isotope": "33S", "quadrupole_coupling_size_MHz": 19.8, "highest_NQR_line_MHz": 9.9}, "S15": {"Vzz_1e21_V_per_m2": 12.7, "asymmetry": 0.09, "isotope": "33S", "quadrupole_coupling_size_MHz": 21.3, "highest_NQR_line_MHz": 10.7}, "S16": {"Vzz_1e21_V_per_m2": 12.6, "asymmetry": 0.09, "isotope": "33S", "quadrupole_coupling_size_MHz": 21.1, "highest_NQR_line_MHz": 10.6}, "S17": {"Vzz_1e21_V_per_m2": 2.58, "asymmetry": 0.6, "isotope": "33S", "quadrupole_coupling_size_MHz": 4.32, "highest_NQR_line_MHz": 2.29}, "S18": {"Vzz_1e21_V_per_m2": 9.53, "asymmetry": 0.1, "isotope": "33S", "quadrupole_coupling_size_MHz": 16.0, "highest_NQR_line_MHz": 8.01}, "S19": {"Vzz_1e21_V_per_m2": 2.76, "asymmetry": 0.6, "isotope": "33S", "quadrupole_coupling_size_MHz": 4.63, "highest_NQR_line_MHz": 2.45}, "S20": {"Vzz_1e21_V_per_m2": 9.47, "asymmetry": 0.04, "isotope": "33S", "quadrupole_coupling_size_MHz": 15.9, "highest_NQR_line_MHz": 7.95}, "S21": {"Vzz_1e21_V_per_m2": 3.18, "asymmetry": 0.56, "isotope": "33S", "quadrupole_coupling_size_MHz": 5.34, "highest_NQR_line_MHz": 2.8}, "S22": {"Vzz_1e21_V_per_m2": 8.92, "asymmetry": 0.1, "isotope": "33S", "quadrupole_coupling_size_MHz": 15.0, "highest_NQR_line_MHz": 7.49}, "S23": {"Vzz_1e21_V_per_m2": 12.1, "asymmetry": 0.09, "isotope": "33S", "quadrupole_coupling_size_MHz": 20.3, "highest_NQR_line_MHz": 10.2}, "S24": {"Vzz_1e21_V_per_m2": 13.3, "asymmetry": 0.08, "isotope": "33S", "quadrupole_coupling_size_MHz": 22.3, "highest_NQR_line_MHz": 11.2}, "S25": {"Vzz_1e21_V_per_m2": 13.2, "asymmetry": 0.18, "isotope": "33S", "quadrupole_coupling_size_MHz": 22.2, "highest_NQR_line_MHz": 11.2}, "S26": {"Vzz_1e21_V_per_m2": 12.1, "asymmetry": 0.14, "isotope": "33S", "quadrupole_coupling_size_MHz": 20.3, "highest_NQR_line_MHz": 10.2}, "S27": {"Vzz_1e21_V_per_m2": 9.33, "asymmetry": 0.1, "isotope": "33S", "quadrupole_coupling_size_MHz": 15.7, "highest_NQR_line_MHz": 7.84}, "S28": {"Vzz_1e21_V_per_m2": 2.6, "asymmetry": 0.39, "isotope": "33S", "quadrupole_coupling_size_MHz": 4.37, "highest_NQR_line_MHz": 2.24}}}, "structure": {"cell": {"a": 10.284, "b": 11.934, "c": 11.944, "alpha": 61.2, "beta": 64.5, "gamma": 64.47}, "sites": [["La", "1a", 0, 0, 0], ["La", "1a", -0.0028, 0.4896, 0.534], ["La", "1a", 0.0794, 0.7216, 0.7184], ["La", "1a", 0.0927, 0.1871, 0.2324], ["La", "1a", 0.2083, 0.0644, 0.5941], ["La", "1a", 0.2322, 0.5702, 0.0724], ["La", "1a", 0.4959, 0.446, 0.484], ["La", "1a", 0.5151, 0.9589, 0.961], ["La", "1a", 0.6437, 0.8303, 0.3273], ["La", "1a", 0.647, 0.2986, 0.8358], ["La", "1a", 0.7197, 0.533, 0.0347], ["La", "1a", 0.731, 0.0215, 0.5525], ["Sn", "1a", 0.1959, 0.8336, 0.2814], ["Sn", "1a", 0.2015, 0.337, 0.7885], ["Sn", "1a", 0.5271, 0.759, 0.6979], ["Sn", "1a", 0.5332, 0.2557, 0.1983], ["Sn", "1a", 0.865, 0.4878, 0.3012], ["S", "1a", 0.0074, 0.4813, 0.0677], ["S", "1a", 0.0301, 0.9908, 0.5248], ["S", "1a", 0.1079, 0.327, 0.3697], ["S", "1a", 0.1316, 0.8191, 0.8628], ["S", "1a", 0.1959, 0.6435, 0.4787], ["S", "1a", 0.1975, 0.1416, 0.9793], ["S", "1a", 0.2851, 0.2994, 0.5831], ["S", "1a", 0.2955, 0.7967, 0.076], ["S", "1a", 0.3407, 0.4746, 0.7546], ["S", "1a", 0.3562, 0.9568, 0.2405], ["S", "1a", 0.3785, 0.2907, 0.0734], ["S", "1a", 0.385, 0.7939, 0.5626], ["S", "1a", 0.434, 0.9626, 0.7368], ["S", "1a", 0.436, 0.4617, 0.2371], ["S", "1a", 0.5239, 0.0708, 0.4003], ["S", "1a", 0.5385, 0.5562, 0.8833], ["S", "1a", 0.5907, 0.1773, 0.717], ["S", "1a", 0.6255, 0.6525, 0.2342], ["S", "1a", 0.7022, 0.0068, 0.0486], ["S", "1a", 0.7118, 0.496, 0.5376], ["S", "1a", 0.7599, 0.7924, 0.8346], ["S", "1a", 0.7697, 0.2979, 0.3399], ["S", "1a", 0.7729, 0.7641, 0.5417], ["S", "1a", 0.7751, 0.2675, 0.0423], ["S", "1a", 0.9511, 0.9887, 0.2701], ["S", "1a", 0.9597, 0.5002, 0.7846], ["S", "1a", 0.9627, 0.6748, 0.2574], ["S", "1a", 0.9648, 0.2072, 0.7484]], "relaxed_in": "r²SCAN+rVV10", "starting_structure": "a calculated one from the Materials Project"}, "ground_state": {"method": "r²SCAN+rVV10", "program": "dft", "energy_above_hull_meV_per_atom": 25, "magnetic_order": "none"}, "notes_on_the_results": {"notes": ["Where the asymmetry is near 1, Vzz's sign and axis say little."]}, "run_times": {"this_property": ["r²SCAN+rVV10 single point with electric field gradients (45 atoms, 48 k-points): 87 s on 16 vCPUs (AMD EPYC)."]}}